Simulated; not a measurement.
{"formula": "Ni3Zn3Ga", "space_group": "R-3m", "property": "relaxed structure and formation energy", "method": {"name": "r²SCAN", "program": "dft", "known_error": "On alloys and other crystals with few anions or none in our tests, it missed measured formation enthalpies by 0.05 eV per atom and volumes by 1.5% on average. Its competing phases and elements may have used any of our builds. Put on one zero, their energies agreed within 0.13 meV per atom in nine of ten, but about one magnetic run in fifty ended in another state."}, "notes": ["A learned potential took the relaxation's first steps, and DFT finished it. No distortion of lower symmetry was looked for, except any that an order of spins or orbitals brings, so the crystal may be unstable against one.", "The hull is built from a list of measured and predicted phases of these elements, in the same method. Most of those were relaxed by a learned potential and then loosely by DFT, which in a few left the potential's cell as it was.", "In our tests the cohesive energies of 22 transition metals missed by 0.4 eV per atom on average, and a compound carries its elements' errors in proportion.", "The states at the Fermi level are averaged over about 0.1 eV.", "The formation energy is relative to ferromagnetic fcc Ni, hcp Zn and α-Ga.", "Our list of phases has no other structure of this formula, so none was compared."], "structure": {"cell": {"a": 7.975, "c": 4.926}, "sites": [["Ni", "9d", 0.5, 0, 0.5], ["Zn", "9e", 0.5, 0, 0], ["Ga", "3a", 0, 0, 0]], "relaxed_in": "r²SCAN", "before_relaxation": {"source": "a calculated one from the Alexandria database", "space_group": "R-3m", "cell": {"a": 8.086, "c": 5.009}, "sites": [["Ni", "9d", 0.5, 0, 0.5], ["Zn", "9e", 0.5, 0, 0], ["Ga", "3a", 0, 0, 0]]}}, "values": {"formation_energy_eV_per_atom": -0.246, "energy_above_hull_meV_per_atom": 46, "cohesive_energy_eV_per_atom": 3.28, "band_gap_eV": 0.0, "states_at_fermi_level_per_eV_per_atom": 0.34, "unenhanced_sommerfeld_coefficient_mJ_per_K2_per_mol_of_atoms": 0.8, "density_g_per_cm3": 8.11, "volume_Å3_per_atom": 12.92, "magnetic_order": "none", "dimensions_of_bonding": 3, "is_polar": false, "nearest_neighbours_Å": {"Ni–Ga": 2.44, "Ni–Zn": 2.44}, "neighbours": {"Ni": "6 Zn (4 at 2.44 and 2 at 2.46 Å), 2 Ga at 2.44 Å and 4 Ni at 2.83 Å [distorted cuboctahedron]", "Zn": "6 Ni (4 at 2.44 and 2 at 2.46 Å), 4 Zn at 2.83 Å and 2 Ga at 2.83 Å", "Ga": "6 Ni at 2.44 Å and 6 Zn at 2.83 Å"}, "lowest_mixture_of_other_formulas": [{"formula": "Ni6Zn5Ga", "space_group": "P2/m", "share_of_atoms": 0.57, "formation_energy_eV_per_atom": -0.286, "structure_is_from": "Alexandria"}, {"formula": "Ni3ZnGa3", "space_group": "Ia-3d", "share_of_atoms": 0.222, "formation_energy_eV_per_atom": -0.393, "structure_is_from": "the Materials Project"}, {"formula": "Ni16Zn53", "space_group": "Cmce", "share_of_atoms": 0.207, "formation_energy_eV_per_atom": -0.201, "structure_is_from": "the Materials Project"}], "energy_above_that_mixture_meV_per_atom": 46}, "notes_on_the_results": {"notes": ["The relaxed crystal is itself among the listed phases, one from Alexandria.", "No lower state came from starting with parallel spins."]}, "run_times": {"relaxation_and_ground_state": ["The learned potential PET-OMat, first guess at the structure, which DFT may not use (7 atoms): 9 s on 4 vCPUs (AMD EPYC).", "r²SCAN single point, 5 runs (7 atoms): from 4 s (5×5×5 k-mesh, spin-polarised) to 8 s (10×10×10 k-mesh) on 4 vCPUs (AMD EPYC), summing to 30 s.", "r²SCAN relaxation (7 atoms, 8×8×8 k-mesh, 6 steps): 8 s on 4 vCPUs (AMD EPYC).", "r²SCAN relaxation (7 atoms, 10×10×10 k-mesh, 4 steps): 8 s on 16 vCPUs (AMD EPYC).", "r²SCAN single point with band energies (7 atoms, 8×8×8 k-mesh, bands at 288 k-points): 19 s on 4 vCPUs (AMD EPYC).", "Together these used 6.5 vCPU-minutes."]}}